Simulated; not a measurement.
{"formula": "NaH2SeI", "space_group": "Pmma", "property": "one free layer's structure and bands, and the energy to peel it off the crystal", "method": {"name": "r²SCAN+rVV10, with HSE06 for the gap that is marked so", "program": "dft", "known_error": "In our tests its exfoliation energies lay within the wide scatter of measurements for three crystals and 35% under the one measurement for a fourth, the gaps of 11 monolayers were on average a fifth narrower than tunnelling spectra give on a substrate (which itself narrows them), and the ionisation energies of three dichalcogenides were within 0.15 eV of the usual values on a substrate, so that with the narrow gaps their affinities came out 0.4 to 0.6 eV too large, while wide-gap BN's ionisation energy was 1.5 eV too small. Those tests were all without HSE06."}, "notes": ["The layers touch through hydrogen atoms and may be held by hydrogen bonds, which hold none of the crystals in our tests.", "X lies along the layer's a, and Y along its b.", "The layer's other figures leave out spin–orbit coupling.", "The shortest contact between the crystal's layers is H–I.", "The layer was relaxed with about 14 Å of vacuum between its images, keeping its symmetry, and wasn't tested for distortions or unstable vibrations. Its cell is converged to about 0.3% by its stress, with any steps made between relaxations in fixed cells.", "The space group and the ground state are the bulk crystal's, as are the sizes of the errors in the later notes, though their warnings about the method hold for the layer too.", "The remaining notes are on the crystal's structure and ground state.", "The gap in r²SCAN+rVV10 is typically 20 to 30% too narrow, by our tests.", "With spin–orbit coupling a gap in r²SCAN+rVV10 is usually too narrow, so it needn't be nearer the real one than the gap without."], "caution": "Some of these results are doubtful; see the notes after them.", "values": {"exfoliation_energy_meV_per_Å2": 18.7, "exfoliation_energy_meV_per_atom": 67, "layer_band_gap_eV": 3.92, "layer_gap_is_direct": null, "layer_least_direct_gap_eV": 3.92, "layer_least_direct_gap_at": "Γ", "layer_band_gap_hse06_eV": 4.3, "layer_band_gap_with_spin_orbit_eV": 3.73, "layer_ionisation_energy_eV": 5.55, "layer_electron_affinity_eV": 1.63, "layer_magnetic_order": "none", "layer_thickness_between_outermost_nuclei_Å": 6.65, "layer_strain_when_freed_percent": {"least": -0.2, "greatest": 3.2}, "layer_spacing_in_the_crystal_Å": 6.82, "shortest_contact_between_layers_Å": 2.79}, "structure": {"free_layer": {"layer_group_in_its_standard_setting": "pmma", "cell": {"a": 4.467, "b": 8.33, "gamma": 90.0}, "columns": ["element", "x", "y", "height_Å"], "atoms": [["Na", 0.0, 0.0, 0.0], ["Na", 0.0, 0.5, 0.0], ["H", 0.2343, 0.75, -3.326], ["H", 0.7657, 0.75, -3.326], ["H", 0.2343, 0.25, 3.326], ["H", 0.7657, 0.25, 3.326], ["Se", 0.0, 0.75, -2.297], ["Se", 0.0, 0.25, 2.297], ["I", 0.5, 0.25, -0.792], ["I", 0.5, 0.75, 0.792]], "relaxed_in": "r²SCAN+rVV10"}, "bulk_crystal": {"cell": {"a": 8.075, "b": 4.477, "c": 6.817}, "sites": [["Na", "2a", 0, 0, 0], ["H", "4k", 0.25, 0.2338, 0.4844], ["Se", "2e", 0.25, 0, 0.3319], ["I", "2f", 0.25, 0.5, 0.8545]], "relaxed_in": "r²SCAN+rVV10", "starting_structure": "a calculated one, made by putting other elements into a structure from the Materials Project or the Crystallography Open Database and relaxing it with the learned potential PET-OMat"}}, "ground_state": {"method": "r²SCAN+rVV10", "program": "dft", "energy_above_hull_meV_per_atom": 35, "magnetic_order": "none"}, "notes_on_the_results": {"notes": ["The layer's gap comes out indirect, with its valence top at X and its conduction bottom at Γ, but by under 0.1 eV, too little for the method to settle.", "In HSE06, by the DFT code, at the same positions and without spin–orbit coupling, the layer's gap is 4.30 eV, direct or nearly so. The crystal's gap in HSE06 is 4.54 eV.", "In the DFT code's r²SCAN+rVV10, the layer's gap is 3.73 eV with spin–orbit coupling and 3.92 eV without."]}, "run_times": {"this_property": ["r²SCAN+rVV10 single point, 11 runs (10 atoms): from 6 s (60 k-points) to 20 s (15 k-points, cell with vacuum) on 4 vCPUs, summing to 2.2 min.", "r²SCAN+rVV10 relaxation in a fixed cell, 6 runs (10 atoms, 15 k-points, cell with vacuum): from 23 s (3 steps) to 35 s (5 steps) on 4 vCPUs (Intel Xeon), summing to 2.8 min.", "r²SCAN+rVV10 relaxation in a fixed cell, 2 runs (10 atoms, 60 k-points): 9 s (7 steps) and 16 s (9 steps) on 16 vCPUs (Intel Xeon).", "r²SCAN+rVV10 single point with band energies, 4 runs (10 atoms, 15 k-points, cell with vacuum): from 15 s (bands at 24 k-points) to 18 s (bands at 32 k-points) on 16 vCPUs (Intel Xeon), summing to 66 s.", "r²SCAN+rVV10 single point with band energies, 2 runs (10 atoms, 15 k-points, bands at 12 k-points, cell with vacuum): 15 to 26 s each on 4 vCPUs.", "HSE06 single point with band energies (10 atoms, 15 k-points, bands at 3 k-points, cell with vacuum): 25 s on 32 vCPUs (Intel Xeon).", "HSE06 single point with band energies (10 atoms, 45 k-points, bands at 5 k-points): 6 s on 16 vCPUs (AMD EPYC).", "r²SCAN+rVV10+SOC single point with band energies, 2 runs (10 atoms, 15 k-points, cell with vacuum): 12 s (with a search for the band edges over many further k-points) and 23 s (bands at 11 k-points) on 16 vCPUs (Intel Xeon).", "Together these used 71 vCPU-minutes."]}}